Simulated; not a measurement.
{"formula": "YAuS2", "space_group": "R-3m", "property": "electric field gradients and quadrupole couplings", "method": {"name": "r²SCAN+rVV10", "program": "dft", "known_error": "These runs use's own PAW data, which differ from the ground state's."}, "notes": ["The gradients are for atoms at rest. Vzz is the tensor's principal value of largest size. A coupling is the size of eQVzz/h, for the isotope's tabulated quadrupole moment Q (Stone, IAEA, INDC(NDS)-0833, 2021).", "Spin–orbit coupling is left out, which can move the gradients at and beside Au. In our tests it moved some heavy elements' by next to nothing, and Bi's in Bi₂Se₃ by over half.", "The remaining notes are on the crystal's structure and ground state.", "The gap in r²SCAN+rVV10 is typically 20 to 30% too narrow, by our tests.", "With spin–orbit coupling a gap in r²SCAN+rVV10 is usually too narrow, so it needn't be nearer the real one than the gap without."], "caution": "The crystal's structure or ground state is in some doubt; see the notes after the results.", "structure": {"cell": {"a": 4.06, "c": 22.081}, "sites": [["Y", "3a", 0, 0, 0], ["Au", "3b", 0, 0, 0.5], ["S", "6c", 0, 0, 0.3968]], "relaxed_in": "r²SCAN+rVV10", "starting_structure": "a calculated one from the Alexandria database"}, "values": {"sites": {"Y": {"Vzz_1e21_V_per_m2": 2.4, "asymmetry": 0.0}, "Au": {"Vzz_1e21_V_per_m2": -48.5, "asymmetry": 0.0, "Vzz_axis": "along c (towards a neighbouring S)", "isotope": "197Au", "quadrupole_coupling_size_MHz": 641, "highest_NQR_line_MHz": 321}, "S": {"Vzz_1e21_V_per_m2": 7.34, "asymmetry": 0.0, "isotope": "33S", "quadrupole_coupling_size_MHz": 12.3, "highest_NQR_line_MHz": 6.16}}}, "ground_state": {"method": "r²SCAN+rVV10", "program": "dft", "energy_above_hull_meV_per_atom": 78, "magnetic_order": "none"}, "notes_on_the_results": {"notes": ["By Löwdin's projections in the DFT code, Au's d orbitals hold 9.70 electrons, and dxy + dx²−y² − (dxz + dyz)/2 − dz² is +0.25, with z along the axis of Vzz. These counts move charge from anions to cations, so they compare only between sites with like neighbours, and to about 0.03 electron. A positive imbalance makes Vzz more positive, but uneven p orbitals, which aren't counted, often outweigh it.", "The gradient at Au is less sure than the known error says. Those of linear gold(I) were 11 to 38% too small, and those of square-planar gold(III) up to 1.9 mm/s off, most of all where the measured one is near zero.", "The remaining notes are on the crystal's structure and ground state.", "Another structure of this formula, one built by analogy with a form of YCuS₂, in space group Pnma, lies 37 meV per atom below the crystal."]}, "run_times": {"this_property": ["r²SCAN+rVV10 single point with electric field gradients (4 atoms, 400 k-points): 8 s on 4 vCPUs (Intel Xeon).", "r²SCAN+rVV10 single point (4 atoms, 400 k-points): 8 s on 4 vCPUs (AMD EPYC).", "Together these used 64 vCPU-seconds."]}}